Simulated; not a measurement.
{"formula": "KB3SeO7", "space_group": "P2_1/c", "property": "spin–orbit splittings at the band edges", "method": {"name": "r²SCAN with spin–orbit coupling", "program": "dft", "known_error": "In our tests on 11 semiconductors with no atom heavier than tellurium, r²SCAN's split-off energies were typically 5% under the measured ones (in Carrier and Wei, arXiv:cond-mat/0403409), while its gaps are usually too narrow, and its spin splittings have had only one test against measurement (Sakano et al., arXiv:1205.3005)."}, "notes": ["The bands, and so the gap, were made self-consistent with spin–orbit coupling, with no atom moved.", "The crystal has an inversion, which with time reversal keeps every level twofold, so no band's spins are split.", "Coordinates of k are in the reciprocal axes of the conventional cell.", "The remaining notes are on the crystal's structure and ground state.", "The gap in r²SCAN is typically 20 to 30% too narrow, by our tests."], "values": {"r²SCAN_gap_without_the_coupling_eV": 4.98, "r²SCAN_gap_with_the_coupling_eV": 4.97, "valence_top_at": "near k = (0.41, 0, −0.27)", "conduction_bottom_at": "zone-boundary point k = (0.5, 0.5, −0.5)", "valence_spin_splitting_meV": 0, "valence_spin_splitting_coefficient_α_eV_Å": 0, "conduction_spin_splitting_meV": 0, "conduction_spin_splitting_coefficient_α_eV_Å": 0}, "structure": {"cell": {"a": 4.6, "b": 17.814, "c": 8.664, "beta": 96.47}, "sites": [["K", "4e", 0.1643, 0.1045, 0.423], ["B", "4e", 0.0291, 0.6886, 0.5176], ["B", "4e", 0.028, 0.7374, 0.7747], ["B", "4e", 0.2004, 0.6084, 0.7416], ["Se", "4e", 0.31, 0.0196, 0.8082], ["O", "4e", 0.0149, 0.1995, 0.1402], ["O", "4e", 0.0372, 0.246, 0.8847], ["O", "4e", 0.0378, 0.5408, 0.787], ["O", "4e", 0.1305, 0.622, 0.575], ["O", "4e", 0.1352, 0.6725, 0.8371], ["O", "4e", 0.3771, 0.5556, 0.2112], ["O", "4e", 0.4853, 0.0929, 0.7168]], "relaxed_in": "r²SCAN", "starting_structure": "a calculated one from the Materials Project"}, "ground_state": {"method": "r²SCAN", "program": "dft", "energy_above_hull_meV_per_atom": 0, "magnetic_order": "none"}, "notes_on_the_results": {"notes": ["Without the coupling, neither edge is a threefold level that lies clear of the other bands, so no split-off energy is given."]}, "run_times": {"this_property": ["r²SCAN+SOC single point with band energies (48 atoms, 18 k-points, with a search for the band edges over many further k-points): 44 s on 16 vCPUs (AMD EPYC)."]}}